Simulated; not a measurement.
{"formula": "YSc4O", "space_group": "Cmcm", "property": "plasma frequency and Fermi velocity", "method": {"name": "r²SCAN", "program": "The DFT code and BoltzTraP2 26.3.1", "known_error": "In our tests on 28 metals, its plasma frequencies missed the measured ones by 13% in the median and were mostly too high, most of all in the magnets Fe and FeSn, at 1.7 and 2.6 times the measured."}, "notes": ["BoltzTraP2 interpolated the bands from 6786 irreducible k-points. The sums over the Fermi surface are at 300 K, without spin–orbit coupling. The plasma frequency is Drude's, unscreened. All electrons are taken to have one mean free path λ, which isn't calculated. Correlations that make electrons heavier are left out."], "structure": {"cell": {"a": 5.043, "b": 15.611, "c": 6.402}, "sites": [["Y", "4c", 0, 0.2071, 0.25], ["Sc", "4c", 0, 0.803, 0.25], ["Sc", "4c", 0, 0.9956, 0.25], ["Sc", "8f", 0, 0.4032, 0.003], ["O", "4c", 0, 0.5017, 0.25]], "relaxed_in": "r²SCAN", "starting_structure": "a calculated one from the Alexandria database"}, "values": {"plasma_frequency_eV": 2.23, "rms_fermi_velocity_1e5_m_per_s": 2.13, "resistivity_times_mean_free_path_1e-16_ohm_m2": 22.7, "lowest_plasma_frequency_eV": 1.84, "highest_plasma_frequency_eV": 2.77, "resistivity_times_mean_free_path_along_best_axis_1e-16_ohm_m2": 17.1, "resistivity_times_mean_free_path_along_worst_axis_1e-16_ohm_m2": 28.7}, "ground_state": {"method": "r²SCAN", "program": "dft", "energy_above_hull_meV_per_atom": 134, "magnetic_order": "none"}, "notes_on_the_results": {"notes": ["The plasma frequency is 2.77 eV along c, 1.98 along a and 1.84 along b, with a root mean square of 2.23. On their own k-mesh, these sums have 0.88 states per eV and atom at the Fermi level.", "The resistivity times λ is 17.1 × 10⁻¹⁶ Ω m² along c, 25.5 along a and 28.7 along b, with a harmonic mean of 22.7."]}, "run_times": {"this_property": ["r²SCAN single point with band energies, 15 runs (12 atoms, 200 k-points): from 13 s (bands at 60 k-points) to 87 s (bands at 1,696 k-points) on 16 vCPUs (AMD EPYC), summing to 8.4 min.", "BoltzTraP2, band interpolation and Boltzmann transport, 5 runs (12 atoms, 10 bands): from 4 s (60 irreducible k-points) to 38 s (2,531 irreducible k-points) on 4 vCPUs (AMD EPYC), summing to 58 s.", "BoltzTraP2, band interpolation and Boltzmann transport (12 atoms, 10 bands, 6,786 irreducible k-points): 2.2 min on 32 vCPUs (Intel Xeon).", "Together these used 3.5 vCPU-hours."]}}